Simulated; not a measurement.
{"formula": "LaZrAu2Ga2", "space_group": "P-6m2", "property": "magnetic ground state among collinear orders", "method": {"name": "r²SCAN", "program": "dft", "known_error": "On metals with no moment on V to Ni or in an f shell in our tests, it told rightly whether a magnet has a net moment or is an antiferromagnet in 4 of 7, gave moments to 7 of 18 that have no magnetic order, and made weak magnets' moments several times too large. Its competing phases and elements may have used any of our builds. Put on one zero, their energies agreed within 0.13 meV per atom in nine of ten, but about one magnetic run in fifty ended in another state."}, "notes": ["The moments are spins alone, and a site's is that within a sphere whose radius is about 0.4 of its atom's shortest bond.", "The values with spin–orbit coupling rest on a further run, with no atom moved and the spins started along c. All the others leave it out.", "The polarisation is averaged over about 0.1 eV."], "caution": "Some of these results are doubtful; see the notes after them.", "values": {"magnetic_order": "ferromagnetic", "kind_of_order_is_decided_in_this_method": true, "net_moment_μB_per_formula_unit": 0.63, "magnetisation_T": 0.058, "site_moments_μB": {"La": 0.13, "Zr": 0.18}, "spin_polarisation_at_fermi_level_percent": 37, "with_spin_orbit": {"sizes_of_spin_moments_μB": {"Zr": 0.18}, "net_spin_moment_μB_per_formula_unit": 0.59}, "without_it_on_the_same_k_points": {"sizes_of_spin_moments_μB": {"Zr": 0.19}, "net_spin_moment_μB_per_formula_unit": 0.65}, "list_of_orders": [{"order": "parallel spins", "energy_meV_per_magnetic_atom": 0}, {"order": "spins opposed in 1/3 of the Zr–Zr pairs at 4.47 Å (0.2 μB on only half of the Zr)", "energy_meV_per_magnetic_atom": 4.4}, {"order": "no moments", "energy_meV_per_magnetic_atom": 8.0}]}, "structure": {"cell": {"a": 4.474, "c": 7.298}, "sites": [["La", "1a", 0, 0, 0], ["Zr", "1b", 0, 0, 0.5], ["Au", "2h", "1/3", "2/3", 0.2898], ["Ga", "2i", "2/3", "1/3", 0.3023]], "relaxed_in": "r²SCAN", "starting_structure": "a calculated one from the Open Quantum Materials Database"}, "ground_state": {"method": "r²SCAN", "program": "dft", "energy_above_hull_meV_per_atom": 8}, "notes_on_the_results": {"notes": ["By their coarse meshes of k-points, the list's energies can be several meV off.", "DFT often gives a metal weak moments that the real one lacks, so this one's may not be real.", "This is the lowest state found from six collinear starts. The list's distances and energies, per La or Zr atom, are from rougher runs with fewer k-points, on the structure relaxed from parallel spins. With the two compared states relaxed and with the full k-points, the best other state lies 4.3 meV per La or Zr atom higher."]}}